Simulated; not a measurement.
{"formula": "HfSi2", "space_group": "Cmcm", "property": "dilute substitutional solute", "of": {"solute": "Se"}, "method": {"name": "r²SCAN supercell, relaxed in a fixed cell and corrected for its strain", "program": "dft", "known_error": "In pure non-magnetic metals, plain r²SCAN missed 22 measured heats of solution by 0.13 eV on average and up to 0.5, 32 changes of volume by 0.6 Å³ and up to 3.8, with transition metals' the worst, and 18 bindings with a vacancy by 0.07 eV and up to 0.2, and all three heats at saturation were 0.3 to 0.7 eV too high; no compound was checked."}, "notes": ["One atom of Se took the place of one of Si or Hf in a supercell of 54 atoms that repeats every 9.8 Å, and the atoms were relaxed in the fixed cell. Each of three unlike sites was calculated.", "An element's sites are numbered in the order in which the structure lists them.", "The values leave out spin–orbit coupling."], "structure": {"cell": {"a": 3.655, "b": 14.587, "c": 3.642}, "sites": [["Hf", "4c", 0, 0.1058, 0.25], ["Si", "4c", 0, 0.4468, 0.25], ["Si", "4c", 0, 0.7498, 0.25]], "relaxed_in": "r²SCAN", "starting_structure": "a measured one from the Crystallography Open Database"}, "values": {"replaces": "Si", "site": ["Si", "4c", 0, 0.7498, 0.25], "heat_of_solution_from_its_element_eV": 0.77, "chemical_potential_of_the_replaced_atom_for_that_heat_from_its_element_eV": 0.0, "heat_of_solution_at_saturation_eV": 2.35, "change_of_volume_Å3_per_solute_atom": 6.8}, "ground_state": {"method": "r²SCAN", "program": "dft", "energy_above_hull_meV_per_atom": 10, "magnetic_order": "none"}, "notes_on_the_results": {"notes": ["Its heat of solution on Si2 is 0.77 eV, counted from trigonal Se (space group P3_121). That is for the growth of the host that favours the solute most, with a chemical potential, counted from the element at 0 K, of 0.00 eV for Si, in equilibrium with elemental Si. The heat would be 1.39 eV on Si1 and 3.04 eV on Hf, in the growth that favours each. At saturation the heat on Si2 is 2.35 eV, with chemical potentials, counted from the elements at 0 K, of −1.58 eV for Se and 0.00 eV for Si, in equilibrium with elemental Si, solid HfSi from the Materials Project and solid HfSiSe from the Materials Project. The higher the heat at saturation, the less dissolves.", "With the Se on Si2, relaxing moves the nearest atoms: 4 Si by 0.14 Å outwards; 4 Hf by under 0.01 Å. The Se stays on the site, and as nearest neighbours has 4 Si at 2.72 Å and 4 Hf at 2.78 Å. By the cell's stress and the host's bulk modulus, each atom of Se would swell the crystal by 6.8 Å³, or 42% of a mean atom's volume. For the fixed cell's strain, 0.02 eV has been taken off its energy there. This state has no moments, and no run started with one on the solute.", "On Si1 the Se would change the volume by +6.2 Å³, and has 2 Si at 2.68 Å and 6 Hf at 2.69 to 3.00 Å. On Hf it would change the volume by +11.0 Å³, ends 0.88 Å off the site, and has 4 Si at 2.41 to 2.45 Å.", "No site between the atoms was calculated. Each cell was relaxed again after the Se had been pushed 0.3 Å off its place, so that no symmetry could hold it. That gained no more than 0.02 eV. A lower form may still have been missed. Zero-point motion and the entropy of vibrations are left out."]}, "run_times": {"this_property": ["Choice of a supercell: 4 s on 16 vCPUs (AMD EPYC).", "r²SCAN single point (6 atoms, 1,620 k-points): 50 s on 4 vCPUs (Intel Xeon 6975P-C).", "r²SCAN single point, 5 runs: from 24 s (6 atoms, 1,620 k-points) to 4.7 min (54 atoms, 180 k-points) on 16 vCPUs (AMD EPYC), summing to 14 min.", "r²SCAN relaxation in a fixed cell, 9 runs (54 atoms, 3×3×3 k-mesh): from 57 s (4 steps) to 1.8 min (8 steps) on 16 vCPUs (AMD EPYC), summing to 12 min.", "Together these used 7.0 vCPU-hours.", "Its runs, timed or not, include those on the perfect crystal, but not any shared ones behind its elements' energies and its competing phases."]}}